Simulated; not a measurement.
{"formula": "IrAs2.25P0.75", "space_group": "Im-3", "property": "random alloy", "of": {"alloy": "Ir(As1-xPx)3", "x": 0.25}, "method": {"name": "r²SCAN on a special quasirandom cell of 112 atoms, at 0 K and without the entropy of mixing; the gap is HSE06's without spin–orbit coupling, self-consistent on one k-point, plus what a dense mesh adds in the end members, and with degenerate band edges averaged", "program": "The DFT code, and icet 4.0 for the arrangement", "known_error": "In our tests on nine compounds of Pd, Pt or Ir without moments, none an oxide, fluoride or chloride, HSE06 missed the measured gap by 0.3 eV on average, either way; in 15 alloys, mostly of tetrahedral semiconductors, its bowing was 0.2 eV off on average."}, "notes": ["A point with no name holds a band edge of an end member, and in the alloy may lie on a valley's slope.", "The distances are means over each shared site's 4 nearest atoms.", "The formation energy is relative to fcc Ir, black As (not its usual form) and black P (measured enthalpies usually start from red P or else from white P, which lies higher).", "Coordinates of k are in the reciprocal axes of the conventional cell."], "values": {"band_gap_eV": 0.79, "band_gap_with_spin_orbit_eV": 0.82, "gap_type": "indirect", "valence_top_at": "Γ", "conduction_bottom_at": "P", "least_direct_gap_eV": 1.1, "gaps_to_the_conduction_edge_at_other_points_eV": {"near k = (0.28, 0, 0)": 0.81, "H": 1.23}, "bowing_at_this_x_eV": 0.25, "end_members_gaps_in_this_structure_eV": {"IrAs3": 0.76, "IrP3": 0.72}, "mixing_energy_meV_per_atom": 22.0, "interaction_parameter_eV_per_shared_site": 0.156, "formation_energy_eV_per_atom": -0.536, "density_g_per_cm3": 8.61, "volume_Å3_per_atom": 18.51, "volume_above_vegards_law_percent": 0.1, "mean_nearest_neighbour_distances_Å": {"Ir–As": 2.45, "Ir–P": 2.37, "As–As": 2.5, "As–P": 2.45, "P–P": 2.38}}, "structure": {"cell": {"a": 8.399}, "sites": [["Ir", "8c", 0.25, 0.25, 0.25], [{"As": 0.75, "P": 0.25}, "24g", 0, 0.1437, 0.3492]], "relaxed_in": "r²SCAN", "starting_structure": "one between the relaxed IrAs3 and IrP3, both begun in the structure of IrAs3, which is a measured one from the Crystallography Open Database"}, "ground_state": {"method": "r²SCAN", "program": "dft", "energy_above_hull_meV_per_atom": 22}, "notes_on_the_results": {"notes": ["The gap with spin–orbit coupling is HSE06's, plus the 0.03 eV that the coupling adds to r²SCAN's gap in this cell.", "The bowing is of the gap from Γ to P, which is 0.76 eV in IrAs3 and 1.09 in IrP3.", "The structure is the supercell's average, in IrAs3's symmetry, and the atoms lie up to 0.13 Å from its sites. A learned potential took the relaxation's first steps, and DFT finished it."]}, "run_times": {"this_property": ["r²SCAN single point, 6 runs (16 atoms): from 6 s (32 k-points, light settings) to 23 s (5×5×5 k-mesh) on 4 vCPUs, summing to 80 s.", "r²SCAN relaxation (16 atoms, 4×4×4 k-mesh, 5 steps): 26 s on 4 vCPUs (Intel Xeon).", "r²SCAN single point with band energies (16 atoms, 5×5×5 k-mesh, bands at 35 k-points): 6 s on 16 vCPUs (AMD EPYC).", "r²SCAN single point with band energies, 2 runs (16 atoms, 5×5×5 k-mesh, bands at 2 k-points): 16 to 18 s each on 4 vCPUs (Intel Xeon).", "r²SCAN+SOC single point with band energies, 2 runs (16 atoms, 32 k-points): 11 s (with a search for the band edges over many further k-points) and 17 s (bands at 7 k-points) on 16 vCPUs (AMD EPYC).", "The learned potential PET-MAD, first guess at the structure, which DFT may not use (16 atoms): 13 s on 4 vCPUs (AMD EPYC).", "r²SCAN single point, 6 runs (16 atoms): from 8 s (4×4×4 k-mesh, spin-polarised, light settings) to 19 s (56 k-points) on 4 vCPUs (AMD EPYC), summing to 70 s.", "r²SCAN relaxation, 2 runs (5 steps): 6 s (16 atoms, 5×5×5 k-mesh) and 3.9 min (112 atoms, 2×2×2 k-mesh) on 16 vCPUs (AMD EPYC).", "r²SCAN single point with band energies, 6 runs (16 atoms): from 6 s (7 k-points, bands at 4 k-points) to 13 s (5×5×5 k-mesh, bands at 19 k-points) on 4 vCPUs (AMD EPYC), summing to 66 s.", "r²SCAN single point with band energies (112 atoms, 1 k-point, bands at 15 k-points): 3.3 min on 16 vCPUs (AMD EPYC).", "The learned potential PET-MAD, relaxations of the shaken end members, with the choice of their supercell (112 atoms): 34 s on 4 vCPUs (AMD EPYC).", "HSE06 single point with band energies, 4 runs (16 atoms, bands at 4 k-points): from 23 s (4×4×4 k-mesh) to 43 s (7 k-points) on 16 vCPUs (AMD EPYC), summing to 2.2 min.", "icet and the learned potential PET-MAD, search for a special quasirandom structure, and its relaxation to start DFT from (112 atoms): 29 s on 4 vCPUs (Intel Xeon).", "r²SCAN+SOC single point with band energies, 2 runs (16 atoms, 7 k-points, bands at 4 k-points): 16 to 29 s each on 4 vCPUs (AMD EPYC).", "r²SCAN+SOC single point with band energies (112 atoms, 1 k-point, bands at 2 k-points): 3.1 min on 16 vCPUs (AMD EPYC).", "HSE06 single point with unfolded bands (112 atoms, 1 k-point, bands at 4 k-points): 82 min on 32 vCPUs (AMD EPYC).", "Together these used 47 vCPU-hours.", "Of these, the runs added for a random alloy's supercell (methods run: r²SCAN, a learned potential, HSE06, r²SCAN+SOC) used 47 vCPU-hours.", "A calculation may also rest on runs that weren't added for it.", "Its runs, timed or not, include those on its pure end members."]}}